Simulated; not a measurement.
{"formula": "SrCa2SnBr8", "space_group": "P2/m", "property": "electric field gradients and quadrupole couplings", "method": {"name": "r²SCAN+rVV10", "program": "dft", "known_error": "In our tests on 74 crystals, 83 quadrupole couplings of various elements lay typically 10% from the measured ones, and within 25% four times in five, though small ones can be far off."}, "notes": ["The gradients are for atoms at rest. Vzz is the tensor's principal value of largest size. A coupling is the size of eQVzz/h, for the isotope's tabulated quadrupole moment Q (Stone, IAEA, INDC(NDS)-0833, 2021). A site's number counts its element's sites in the structure's order.", "Spin–orbit coupling is left out, which can move the gradients at and beside Sn. In our tests it moved some heavy elements' by next to nothing, and Bi's in Bi₂Se₃ by over half.", "The remaining notes are on the crystal's structure and ground state.", "The gap of a halide in r²SCAN+rVV10 is typically 25 to 35% too narrow, by our tests.", "With spin–orbit coupling a gap in r²SCAN+rVV10 is usually too narrow, so it needn't be nearer the real one than the gap without."], "caution": "Some of these results are doubtful; see the notes after them.", "values": {"sites": {"Sr": {"Vzz_1e21_V_per_m2": -1.08, "asymmetry": 0.73, "isotope": "87Sr", "quadrupole_coupling_size_MHz": 7.96, "highest_NQR_line_MHz": 1.27}, "Ca": {"Vzz_1e21_V_per_m2": -0.67, "asymmetry": 0.94, "isotope": "43Ca", "quadrupole_coupling_size_MHz": 0.663, "highest_NQR_line_MHz": 0.129}, "Sn": {"Vzz_1e21_V_per_m2": 1.96, "asymmetry": 0.34}, "Br1": {"Vzz_1e21_V_per_m2": -9.44, "asymmetry": 0.05, "Vzz_axis": "at 82° to its shortest bond (to Ca)", "isotope": "79Br", "quadrupole_coupling_size_MHz": 70.5, "highest_NQR_line_MHz": 35.3}, "Br2": {"Vzz_1e21_V_per_m2": -13.9, "asymmetry": 0.91, "Vzz_axis": "at 80° to its shortest bond (to Ca)", "isotope": "79Br", "quadrupole_coupling_size_MHz": 104, "highest_NQR_line_MHz": 58.8}, "Br3": {"Vzz_1e21_V_per_m2": 13.0, "asymmetry": 0.96, "Vzz_axis": "at 36° to its shortest bond (to Ca)", "isotope": "79Br", "quadrupole_coupling_size_MHz": 96.9, "highest_NQR_line_MHz": 55.3}}}, "structure": {"cell": {"a": 6.623, "b": 8.79, "c": 6.993, "beta": 89.93}, "sites": [["Sr", "1a", 0, 0, 0], ["Ca", "2l", 0.5, 0.252, 0.5], ["Sn", "1b", 0, 0.5, 0], ["Br", "2m", 0.2617, 0, 0.3558], ["Br", "2n", 0.2573, 0.5, 0.3515], ["Br", "4o", 0.2564, 0.2545, 0.8427]], "relaxed_in": "r²SCAN+rVV10", "starting_structure": "a calculated one from the Alexandria database"}, "ground_state": {"method": "r²SCAN+rVV10", "program": "dft", "energy_above_hull_meV_per_atom": 35, "magnetic_order": "none"}, "notes_on_the_results": {"notes": ["By Löwdin's projections, Br1's p orbital along the axis of Vzz holds 1.88 electrons, and the two across it 1.81 each on average; Br2's p orbital along the axis of Vzz holds 1.91 electrons, and the two across it 1.78 each on average; Br3's p orbital along the axis of Vzz holds 1.73 electrons, and the two across it 1.86 each on average. These counts move charge from anions to cations, so they compare only between sites with like neighbours, and to about 0.03 electron. In our tests an imbalance of under 0.2 electron followed the gradient poorly.", "Where the asymmetry is near 1, Vzz's sign and axis say little."]}, "run_times": {"this_property": ["r²SCAN+rVV10 single point with electric field gradients (12 atoms, 96 k-points): 5 s on 16 vCPUs (AMD EPYC).", "r²SCAN+rVV10 single point (12 atoms, 96 k-points): 9 s on 16 vCPUs (Intel Xeon).", "Together these used 3.7 vCPU-minutes."]}}